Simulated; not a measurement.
{"title": "HBr splitting its H–Br bond, from starts over In and AsH, on bare In₀.₅Ga₀.₅As(110) (after 1 HBr)", "sort": "an anion's further protonation", "process": "chemical etching, by neutral molecules or atoms in a vacuum, with no ions, light or solvent", "equation": "*AsH + HBr(g) → Br (on 1 In) + *AsH–H", "notation": "A star marks an atom that is bound to the rest of the solid, a dot a dangling bond, and (g) one molecule or atom in the gas. A cation is written with every halogen that touches it, shared ones included, and without its other anions, so that isn't its valence.", "surface": "bare In₀.₅Ga₀.₅As(110). The surface had already been through *In + *As + HBr(g) → *In–Br + *As–H. Each earlier step gave the lowest such product that a search found, whatever its barrier.", "molecules": ["HBr, hydrogen bromide"], "series": [{"series": "A molecule parts over two of the surface's atoms (the etchant: HBr; the proton's relay: none; the earlier steps: 1 × HBr on one anion; the atoms to which its halves are drawn: a cation and AsH)", "what_changes": "the surface and its site", "here": "bare In₀.₅Ga₀.₅As(110); In and AsH"}, {"series": "A molecule parts over two of the surface's atoms (the etchant: HX; the proton's relay: none; the surface: bare In₀.₅Ga₀.₅As(110); the earlier steps: 1 × HX on one As; the atoms to which its halves are drawn: In and AsH)", "what_changes": "the halogen X", "here": "Br"}], "method": {"slab": "The slab was cut from the bulk crystal, with 5 atomic layers and a bare, relaxed back. The lowest 2 are held. For this record DFT relaxed all but the 24 held atoms of the slab's 62 (Ga₁₅In₁₅As₃₀HBr), in a periodic cell of 10.16 by 14.35 Å at 90° (1.46 nm²) that is 25 Å high. The cell's sides and the held atoms' places were set beforehand, with our DFT code, another plane-wave PAW code.", "dft": "Plane-wave PAW DFT in VASP 6.6.1, with a cutoff of 500 eV, a 2×2 mesh of k-points shifted from Γ by 0.5 and 0.5 of a step, Gaussian smearing of 0.01 eV and a dipole correction. Each gas is one molecule in a box, at the same cutoff. The PAW datasets are VASP's As_GW, As_d, Br_GW, Ga_d, H_GW and In_d, whose projectors are applied in real space on slabs. Of an element's two, the one with the d shell as valence is for its atoms in the bonds that the search named, those that leave, those bound to N, O or F before the step, and a gas's. Structures were converged on r²SCAN+rVV10's own forces, to 0.045 eV/Å unless a doubt says otherwise, by our optimiser, in which a learned potential only chooses the next point. A few later relaxations took BFGS steps instead. Each energy is then a single point from a fresh start, with its total moment held at a whole number. Where a closed shell on a slab had orbitals that polarise easily, or a narrow gap, a start with opposed moments was tried too, and a triplet if that won, if the gap was narrow or, in r²SCAN+rVV10, if one atom had filled and empty levels close together. A molecule with a small gap was tried at other total moments. Other methods began from r²SCAN+rVV10's moments, and on a slab kept an open shell's total. The lowest state is given, and that search can miss a lower one. The values in HSE06-D3(BJ), rev-vdW-DF2 and RPBE are such single points on r²SCAN+rVV10's structures, and not those methods' own minima or saddles. RPBE has no dispersion term, so can put a state that dispersion binds, as it does a large adsorbed molecule, far too high. Short launches in RPBE start each run, seed its spins, and print the charges of r²SCAN+rVV10's orbitals, which they then hold still. Their energies and forces, of which VASP can warn, aren't used. HSE06's exact exchange is on VASP's coarser grid (PRECFOCK = Fast), which by an estimate puts about 1% of such cases off by 0.02 to 0.05 eV, or over 10% of a small value.", "search": "Paths were searched with the potential PET-MAD (PET-MAD-S 1.6, learned from r²SCAN without spin), with D3(BJ) added. From 2 choices of reacting atoms it relaxed 284 poses with the bonds half made, tried to climb from 3 of them to saddles, and drove the bonds from 30 other starts, and found 20 paths, repeats included. 2 of the lowest paths were then tried in DFT. A path, or another reaction altogether, may exist. Beside those counts, a second search from 21 new starts, with another learned potential, offered DFT one further path. DFT also relaxed an adsorbed form that an earlier search had met on this surface, for this step or another. That gave the adsorbed complex.", "zero_point_terms": "They are harmonic, from the vibrations of 10 atoms at and around the reacting bonds, with all the others held. DFT's are from central differences of 0.03 Å, which soften the turning of an X–H, so that a free H₂'s or HF's reads up to about 200i cm⁻¹. "}, "known_errors": ["This sort of step hasn't been checked against measurements. Where 17 saddles from the same search were set against experiments, mostly for small molecules on silicon and metals, r²SCAN+rVV10's energy from the gas was off by 0.38 eV on average (70% of their mean size), and too low in 16. These checks, and any counts of repeated searches, are from calculations in our DFT code, another code. The quickest 26 of 28 steps that were searched afresh in both codes had the same sort of outcome, though in one a search found only a part of the path. Their r²SCAN+rVV10 barriers and other energies differed by a mean 0.018 eV (under 2%), and by at most 0.05 eV but for two reaction energies (0.13 and 0.28 eV), whose searches probably found different products. The other 2 weren't compared.", "In a random 44 steps with a whole barrier, a harder search from another seed moved that by a mean 0.04 eV (3%), and lowered no highest saddle by over 0.05 eV, but in two it found only a barrier 0.3 or 0.5 eV (5 or 48%) higher. Of eight with a partial or stray path, it lowered one by 1.05 eV (75% of those barriers' mean). Of 11 with no barrier, it gave a saddle in one. ", "Energies are electronic ones, extrapolated to no smearing, with no zero-point, thermal or entropy terms and no spin–orbit coupling. They hold for this slab and coverage, and the slab's size wasn't varied for this case.", "A surface that earlier steps prepared may not be in its lowest form. "], "doubts": ["The alloy is modelled as ordered, with alternate cube planes of In and Ga, so that the two alternate along the face's chains.", "Some of these results are doubtful; see the notes after them."], "reacting_bonds": {"mechanism_searched": "The molecule's Br is drawn towards In, but may end elsewhere. Its H goes to AsH.", "where_the_product's_search_began": "over two bonded atoms", "bonds_to_form": ["As58–H64"], "bonds_to_break": ["Br63–H64"], "pairs_that_the_search_drew_together": ["In53–Br63"], "bonds_free_to_break_or_stay": ["In53–As58"]}, "outcome": "No path for this step was found, so the barrier is unknown. The search ended thus: “It reacted in another way first.” The product is the lowest that a separate search with the potential found, relaxed by DFT. That was the first search's, and a lower one was then found. The lowest product found is Br (on 1 Ga and 2 In) + *AsH–H.", "values": [{"quantity": "barrier", "definition": "No path was found.", "eV": null}, {"quantity": "adsorption energy", "definition": "The energy of the adsorbed complex less that of the reactants apart. It's negative where the gas binds, before it reacts. Only places near the reacting sites were searched.", "eV": {"r²SCAN+rVV10": -0.77, "HSE06-D3(BJ)": -0.81, "rev-vdW-DF2": -0.71, "RPBE": -0.18}, "agreement": "The slab's 3 methods with dispersion agree on the sign, and span 0.10 eV, or 13% of r²SCAN+rVV10's value. RPBE, without dispersion, has the same sign as r²SCAN+rVV10.", "zero_point_term_to_add_eV": {"r²SCAN+rVV10": 0.0}}, {"quantity": "reaction energy", "definition": "The energy of the surface after the step less that of the reactants apart. It's negative where the step releases energy.", "eV": {"r²SCAN+rVV10": -0.41, "HSE06-D3(BJ)": -0.47, "rev-vdW-DF2": -0.36, "RPBE": 0.13}, "agreement": "The slab's 3 methods with dispersion agree on the sign, and span 0.11 eV, or 27% of r²SCAN+rVV10's value. RPBE, without dispersion, has the opposite sign to r²SCAN+rVV10.", "zero_point_term_to_add_eV": {"r²SCAN+rVV10": 0.05}}, {"quantity": "reaction energy to the lowest product found", "definition": "The energy of the same bond's splitting, to the lowest product found, which was built from another halogen's product of this step, and relaxed by DFT. No path to that product was calculated. This case's series take this value. Its route or site: over two bonded atoms. In it In42 is bonded to As39, As47, As27 and Br63; As58 is bonded to H62, H64 and Ga55; Br63 is bonded to In42, In53 and Ga55; H64 is bonded to As58. The lowest product also has In42–As58 and In53–As58 parted, which its energy includes.", "eV": {"r²SCAN+rVV10": -0.91, "HSE06-D3(BJ)": -0.9, "rev-vdW-DF2": -0.92, "RPBE": -0.48}, "agreement": "The slab's 3 methods with dispersion agree on the sign, and span 0.02 eV, or 2% of r²SCAN+rVV10's value. RPBE, without dispersion, has the same sign as r²SCAN+rVV10."}], "states": {"about": "All of these are r²SCAN+rVV10's, unless a key names another method. An atom's number is its place in the cell, and a bonded neighbour is any atom within about 1.3 times the sum of the covalent radii, which at a saddle can be a mere contact. Energies count from the surface before the step, with any arriving gas far away. Stiff vibrations are the harmonic ones above 1300 cm⁻¹, of the atoms around the reacting bonds alone. A slab's gap and edges are those of the whole thin slab at its k-points, surface states and underside included, so they aren't the material's own. Those points omit Γ, so they can overstate even the slab's gap, and serve only to compare states. Where a molecule has no bound empty level, its LUMO is a state of its box. The dipole is the whole cell's, and is positive where its positive end is on top. Bader's charges are from VASP's smooth valence density, in basins that critic2 found, and in tests lay up to 0.23 e from those of our DFT code (about 6% of Si's, and 10% of H's). ", "in_order": [{"state": "the surface before the step", "is": "a minimum", "lengths_Å": {"In53–As58": 2.73}, "stiff_vibrations_per_cm": [2182], "bonded_neighbours_Å": {"In53": "Br61 2.53, As50 2.61, As38 2.62, As58 2.73", "As58": "H62 1.51, Ga55 2.45, In42 2.65, In53 2.73"}, "bader_charges_e": {"In53": 0.95, "As58": -0.32}, "gap_eV": {"r²SCAN+rVV10": 1.65, "HSE06-D3(BJ)": 2.01}, "band_edges_from_the_vacuum_eV": {"r²SCAN+rVV10": {"highest_filled": -5.67, "lowest_empty": -4.02}, "HSE06-D3(BJ)": {"highest_filled": -5.84, "lowest_empty": -3.83}}, "dipole_e_Å": -0.24}, {"state": "the arriving gas", "is": "a molecule of HBr", "lengths_Å": {"Br63–H64": 1.42}, "stiff_vibrations_per_cm": [2650], "bonded_neighbours_Å": {"Br63": "H64 1.42", "H64": "Br63 1.42"}, "bader_charges_e": {"Br63": -0.13, "H64": 0.13}, "homo_lumo_gap_eV": {"r²SCAN+rVV10": 6.77, "HSE06-D3(BJ)": 7.31}}, {"state": "the adsorbed complex", "is": "a minimum off the path, the lowest that was found with the gas whole, which may lie at another site", "energy_eV": -0.77, "lengths_Å": {"Br63–H64": 1.62, "Br63–Ga56": 2.63, "H64–Br61": 1.82}, "stiff_vibrations_per_cm": [2189], "bonded_neighbours_Å": {"Ga56": "As59 2.45, As50 2.46, As47 2.49, Br63 2.63", "Br61": "H64 1.82, In53 2.66", "Br63": "H64 1.62, Ga56 2.63", "H64": "Br63 1.62, Br61 1.82"}, "bader_charges_e": {"Ga56": 0.75, "Br61": -0.47, "Br63": -0.38, "H64": 0.28, "sum over the atoms from the gas": -0.1}, "gap_eV": {"r²SCAN+rVV10": 1.65, "HSE06-D3(BJ)": 2.02}, "dipole_e_Å": -0.08, "other_bonds_since_the_reactants": "Ga56–Br63 and Br61–H64 formed"}, {"state": "the surface after the step", "is": "a minimum", "energy_eV": -0.41, "lengths_Å": {"As58–H64": 1.52, "Br63–H64": 4.19, "In53–Br63": 4.65, "In53–As58": 3.62}, "stiff_vibrations_per_cm": [2118, 2240], "bonded_neighbours_Å": {"In53": "Br61 2.52, As50 2.53, As38 2.59", "As58": "H62 1.50, H64 1.52, Ga55 2.46, In42 2.73", "Br63": "In54 2.57", "H64": "As58 1.52"}, "bader_charges_e": {"In53": 0.91, "As58": 0.13, "Br63": -0.6, "H64": -0.2, "sum over the atoms from the gas": -0.8}, "gap_eV": {"r²SCAN+rVV10": 1.58, "HSE06-D3(BJ)": 1.97}, "band_edges_from_the_vacuum_eV": {"r²SCAN+rVV10": {"highest_filled": -5.91, "lowest_empty": -4.33}, "HSE06-D3(BJ)": {"highest_filled": -6.1, "lowest_empty": -4.13}}, "dipole_e_Å": -0.47, "other_bonds_since_the_reactants": "In54–Br63 formed"}]}, "structures": {"about": "Positions in Å of the reacting groups and the atoms that hold them, with the vacuum along +z. The minima and saddles are r²SCAN+rVV10's. The slab is periodic in its plane, so two bonded atoms may be printed a cell apart.", "the surface before the step": "As38 2.56 3.56 12.52; In42 6.84 5.89 12.58; As50 2.67 7.44 14.83; In53 3.22 4.90 14.67; In54 7.02 9.83 14.25; Ga55 7.23 2.39 14.10; As58 5.90 4.39 14.56; Br61 2.45 3.51 16.64; H62 6.66 5.02 15.71", "the surface after the step": "As38 2.57 3.54 12.48; In42 6.80 6.04 12.48; As50 2.60 7.57 14.82; In53 2.75 5.05 14.58; In54 6.87 9.60 14.65; Ga55 7.40 2.22 14.08; As58 6.31 4.37 14.57; Br61 2.66 3.55 16.60; H62 6.98 4.93 15.79; Br63 5.92 7.95 16.38; H64 4.96 4.04 15.19"}, "notes_on_the_results": {"doubts": ["One of the adsorbed forms that were tried reacted as DFT relaxed it, by this step or another, so there may be a way with no barrier."]}, "run_times": ["search for the lowest product with the learned potential PET-MAD and D3(BJ), 2 runs (62 to 64 atoms): 159 to 211 s each on 16 vCPUs (AMD EPYC).", "r²SCAN+rVV10 relaxation in VASP, with the learned potential PET-MAD choosing the steps, 13 runs (60 to 64 atoms): 661 to 2,606 s each on 32 vCPUs (AMD EPYC, Intel Xeon).", "r²SCAN+rVV10 single point in VASP, after a rough start in RPBE, 16 runs (60 to 64 atoms): 626 to 2,446 s each on 32 vCPUs (AMD EPYC, Intel Xeon).", "r²SCAN+rVV10 relaxation of a molecule in VASP, with the learned potential PET-MAD choosing the steps (2 atoms): 61 s on 8 vCPUs (AMD EPYC).", "r²SCAN+rVV10 single point of a molecule in VASP, after a rough start in RPBE (2 atoms): 95 s on 8 vCPUs (AMD EPYC).", "relaxations with the learned potential PET-MAD and D3(BJ) (62 atoms): 92 s on 8 vCPUs (AMD EPYC).", "search for the step's paths with the learned potential PET-MAD and D3(BJ), 2 runs (64 atoms): 1,184 to 1,228 s each on 16 vCPUs (AMD EPYC, Intel Xeon).", "starts for a second search with the learned potential PET-MAD and D3(BJ), 2 runs (64 atoms): 87 to 119 s each on 8 vCPUs (AMD EPYC).", "searches for saddles and their ends with a learned potential, and not DFT, 2 runs (64 atoms): 49 to 63 s each on one shared H100.", "single points on a second search's paths with the learned potential PET-MAD and D3(BJ), 2 runs (64 atoms): 19 to 36 s each on 4 vCPUs (AMD EPYC, Intel Xeon).", "r²SCAN+rVV10 search for saddles and their ends in VASP, with the learned potential PET-MAD choosing the steps, 2 runs (64 atoms): 22,437 to 29,469 s each on 32 vCPUs (AMD EPYC).", "r²SCAN+rVV10 relaxation in VASP, by BFGS steps, 3 runs (62 to 64 atoms): 2,078 to 4,609 s each on 32 vCPUs (AMD EPYC, Intel Xeon).", "rev-vdW-DF2 single point in VASP, after a rough start in RPBE, 4 runs (62 to 64 atoms): 909 to 1,409 s each on 32 vCPUs (AMD EPYC, Intel Xeon).", "RPBE single point in VASP, after a rough start in RPBE, 4 runs (62 to 64 atoms): 609 to 994 s each on 32 vCPUs (AMD EPYC, Intel Xeon).", "HSE06-D3(BJ) single point in VASP, after a rough start in RPBE, 4 runs (62 to 64 atoms): 1,921 to 6,340 s each on 32 vCPUs (AMD EPYC, Intel Xeon).", "rev-vdW-DF2 single point of a molecule in VASP, after a rough start in RPBE (2 atoms): 32 s on 8 vCPUs (AMD EPYC).", "RPBE single point of a molecule in VASP, after a rough start in RPBE (2 atoms): 15 s on 8 vCPUs (AMD EPYC).", "HSE06-D3(BJ) single point of a molecule in VASP, after a rough start in RPBE (2 atoms): 23 s on 8 vCPUs (AMD EPYC).", "r²SCAN+rVV10 force constants by finite differences in VASP, 3 runs (62 to 64 atoms): 8,568 to 12,470 s each on 32 vCPUs (AMD EPYC, Intel Xeon).", "r²SCAN+rVV10 force constants by finite differences in VASP (2 atoms): 238 s on 8 vCPUs (AMD EPYC)."]}